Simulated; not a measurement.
{"formula": "Na4ZnCr3O8", "space_group": "R-3m", "property": "electric field gradients and quadrupole couplings", "method": {"name": "r²SCAN+U (U = 1 eV on Cr)", "program": "dft", "known_error": "In our tests on 74 crystals, none a known magnet or with a U, 83 quadrupole couplings lay typically 10% from the measured ones, but small ones can be far off, and in four salts with nearly degenerate d orbitals Fe's Mössbauer splittings were mostly 1.6 to 3 times too large."}, "notes": ["The gradients are for atoms at rest. Vzz is the tensor's principal value of largest size. A coupling is the size of eQVzz/h, for the isotope's tabulated quadrupole moment Q (Stone, IAEA, INDC(NDS)-0833, 2021). A site's number counts its element's sites in the structure's order.", "The gradients are those of the magnetic state, whose order, uneven filling of the orbitals or slight distortion can give a site a gradient or an asymmetry that the structure's symmetry forbids. Where it makes a site's atoms differ, the largest is given. An NQR line leaves out the hyperfine field of that order, which would split it.", "The remaining notes are on the crystal's structure and ground state.", "r²SCAN+U can choose the wrong magnetic order, or give one to a crystal that really has none."], "caution": "Some of these results are doubtful; see the notes after them.", "structure": {"cell": {"a": 5.99, "c": 15.813}, "sites": [["Na", "3a", 0, 0, 0], ["Na", "9e", 0.5, 0, 0], ["Zn", "3b", 0, 0, 0.5], ["Cr", "9d", 0.5, 0, 0.5], ["O", "6c", 0, 0, 0.2334], ["O", "18h", 0.1584, 0.8416, 0.1007]], "relaxed_in": "r²SCAN+U (U = 1 eV on Cr)", "starting_structure": "a calculated one from the Alexandria database"}, "values": {"sites": {"Na1": {"Vzz_1e21_V_per_m2": -1.52, "asymmetry": 0.0, "Vzz_axis": "along c", "isotope": "23Na", "quadrupole_coupling_size_MHz": 3.82, "highest_NQR_line_MHz": 1.91}, "Na2": {"Vzz_1e21_V_per_m2": -1.13, "asymmetry": 0.07, "Vzz_axis": "at 40° to its shortest bond (to O)", "isotope": "23Na", "quadrupole_coupling_size_MHz": 2.83, "highest_NQR_line_MHz": 1.42}, "Zn": {"Vzz_1e21_V_per_m2": 2.66, "asymmetry": 0.0, "isotope": "67Zn", "quadrupole_coupling_size_MHz": 7.83, "highest_NQR_line_MHz": 2.35}, "Cr": {"Vzz_1e21_V_per_m2": 1.81, "asymmetry": 0.94, "isotope": "53Cr", "quadrupole_coupling_size_MHz": 6.55, "highest_NQR_line_MHz": 3.73}, "O1": {"Vzz_1e21_V_per_m2": -2.0, "asymmetry": 0.0, "isotope": "17O", "quadrupole_coupling_size_MHz": 1.24, "highest_NQR_line_MHz": 0.372}, "O2": {"Vzz_1e21_V_per_m2": 1.35, "asymmetry": 0.7, "isotope": "17O", "quadrupole_coupling_size_MHz": 0.834, "highest_NQR_line_MHz": 0.232}}}, "ground_state": {"method": "r²SCAN+U", "program": "dft", "energy_above_hull_meV_per_atom": 37, "magnetic_order": "ferromagnetic"}, "notes_on_the_results": {"notes": ["At Zn, Cr, O1 and O2, a coarser mesh of k-points may change the gradient by up to a quarter, or by 0.04 × 10²¹ V/m² where it is small.", "Where the asymmetry is near 1, Vzz's sign and axis say little.", "The remaining notes are on the crystal's structure and ground state.", "The crystal's relaxation began in space group C2/m with 16 atoms in the primitive cell, and ended within 0.03 Å of the higher symmetry of space group R-3m.", "The electrons with a U may settle in several states, and this is the lowest that a search found in this cell.", "The ground state's Fermi level lies about 0.2 eV below a gap of about 2.6 eV, with 1 hole between them for every 16 atoms.", "The crystal comes out as a metal with its U, which suits insulators: a U favours moments, and an order of charges or orbitals that would open a gap can be missed."]}, "run_times": {"this_property": ["r²SCAN+U single point with electric field gradients, 2 runs (16 atoms, spin-polarised): 60 s (560 k-points) and 1.7 min (1,188 k-points) on 16 vCPUs (Intel Xeon)."]}}